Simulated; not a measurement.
{"formula": "Mg3Al2Se6", "space_group": "R3", "property": "lattice thermal conductivity", "of": {"temperature_K": 300}, "method": {"name": "the phonons' Boltzmann equation with three-phonon, four-phonon and isotope scattering, and wave-like tunnelling between branches, on forces from r²SCAN+rVV10", "program": "The DFT code, phono3py 4.13 and FourPhonon 1.3, with our own scripts for the force constants", "known_error": "In our test of r²SCAN near 300 K on 44 crystals that are bonded in three dimensions, it lay typically 13% above single crystals' measured values and 50% above polycrystals', and one in ten was off by a factor of 2."}, "notes": ["The crystal is taken as perfectly ordered, and any mixing of its elements on one kind of site, as in a solid solution, would usually lower the conductivity, and greatly if their masses differ widely.", "The conductivity is a mean over directions, for the perfect lattice as it is at 0 K, whether or not that survives to this temperature.", "The force constants were fitted to the forces in 128 randomly displaced supercells, with Born charges found by perturbation theory with r²SCAN.", "The strongest bonds set the cubic forces' share, which says little of a loosely held atom.", "The carriers' medians are weighted by the heat that each mode carries, and that of the free path needn't be the product of the other two. These medians follow whichever modes still carry the heat, so more scattering can raise them.", "Branches are counted from the lowest at each wavevector.", "The phonons' mesh has 729 wavevectors, and a listed mode's share of the heat is that of all its equivalent wavevectors together. The modes nearest Γ also stand for the longer waves that the mesh misses, so their shares, and those of the lowest frequencies, depend on the mesh.", "Tunnelling between branches is in the conductivity, and is left out of the shares of the heat and of the medians.", "An element's sites are numbered in the order in which the structure lists them.", "Wavevectors q are in the reciprocal axes of the conventional cell.", "The remaining notes are on the crystal's structure and ground state.", "The gap in r²SCAN+rVV10 is typically 20 to 30% too narrow, by our tests."], "structure": {"cell": {"a": 7.109, "c": 19.646}, "sites": [["Mg", "9b", 0.0048, 0.3133, 0], ["Al", "3a", 0, 0, 0.1686], ["Al", "3a", 0, 0, 0.5046], ["Se", "3a", 0, 0, 0.2907], ["Se", "3a", 0, 0, 0.6276], ["Se", "3a", 0, 0, 0.9449], ["Se", "9b", 0.0251, 0.3348, 0.1315]], "relaxed_in": "r²SCAN+rVV10", "starting_structure": "a calculated one, made by putting other elements into a structure from the Materials Project or the Crystallography Open Database and relaxing it with the learned potential PET-OMat"}, "values": {"conductivity_W_per_m_K": 4.4, "conductivity_by_axis_W_per_m_K": {"a": 4.3, "b": 4.3, "c": 4.7}, "isotopically_pure_conductivity_W_per_m_K": 4.5, "conductivity_in_100_nm_grains_W_per_m_K": 2.5, "frequency_below_which_heat_is_carried_in_100_nm_grains_cm-1": {"50%": 46, "90%": 132}, "percent_of_heat_by_the_lowest_three_branches_in_100_nm_grains": 65, "lattice_thermal_diffusivity_mm2_per_s": 3.1, "isochoric_heat_capacity_MJ_per_m3_K": 1.44, "heat_carriers": {"median_free_path_nm": 74, "median_speed_km_per_s": 2.0, "median_lifetime_ps": 35, "percent_of_heat_capacity_that_carries_half_the_heat": 0.96}, "frequency_below_which_heat_is_carried_cm-1": {"50%": 34, "90%": 102}, "percent_of_heat_by_frequency_cm-1": {"0 to 20": 18, "20 to 40": 42, "40 to 60": 20, "60 to 80": 5, "80 to 100": 5, "100 to 120": 4, "120 to 140": 1, "140 to 160": 1, "over 160": 4}, "percent_of_heat_by_branch": {"1": 29, "2": 34, "3": 17, "4": 2, "5": 1, "6": 1, "7 to 33": 16}, "modes_that_carry_the_most_heat": [{"branch": 2, "at": "q = (1/9, 0, 0)", "equivalent_wavevectors": 6, "frequency_cm-1": 14, "speed_km_per_s": 2.3, "lifetime_ps": 180, "percent_of_heat": 4.7}, {"branch": 3, "at": "q = (1/9, 0, 0)", "equivalent_wavevectors": 6, "frequency_cm-1": 24, "speed_km_per_s": 3.8, "lifetime_ps": 61, "percent_of_heat": 4.3}, {"branch": 1, "at": "q = (1/9, 0, 0)", "equivalent_wavevectors": 6, "frequency_cm-1": 13, "speed_km_per_s": 2.1, "lifetime_ps": 190, "percent_of_heat": 4.2}, {"branch": 2, "at": "q = (1/9, 0, 1/3)", "equivalent_wavevectors": 6, "frequency_cm-1": 20, "speed_km_per_s": 2.4, "lifetime_ps": 110, "percent_of_heat": 2.8}, {"branch": 2, "at": "q = (0, 1/9, 1/3)", "equivalent_wavevectors": 6, "frequency_cm-1": 20, "speed_km_per_s": 2.5, "lifetime_ps": 94, "percent_of_heat": 2.5}, {"branch": 3, "at": "q = (0, 0, 1/3)", "equivalent_wavevectors": 2, "frequency_cm-1": 27, "speed_km_per_s": 4.6, "lifetime_ps": 60, "percent_of_heat": 2.2}, {"branch": 3, "at": "q = (0, 1/9, 1/3)", "equivalent_wavevectors": 6, "frequency_cm-1": 33, "speed_km_per_s": 3.8, "lifetime_ps": 35, "percent_of_heat": 2.1}, {"branch": 3, "at": "q = (1/9, 0, 1/3)", "equivalent_wavevectors": 6, "frequency_cm-1": 33, "speed_km_per_s": 3.8, "lifetime_ps": 34, "percent_of_heat": 2.1}], "heat_capacity_weighted_anharmonic_linewidth_percent_of_frequency": 1.2, "cubic_forces_at_classical_thermal_displacements_percent_of_harmonic": 20, "four_phonon_percent_of_heat_carrying_phonons_scattering": 8, "tunnelling_percent_of_conductivity": 2}, "ground_state": {"method": "r²SCAN+rVV10", "program": "dft", "energy_above_hull_meV_per_atom": 49, "magnetic_order": "none"}, "notes_on_the_results": {"notes": ["The conductivity would be 9% higher without four-phonon scattering, and 2% lower in the relaxation-time approximation.", "Our own correction for the longest sound waves, which phono3py's mesh samples poorly, gives 13% of the conductivity.", "The grains' walls are taken to scatter every phonon. The conductivity in grains includes 0.10 W/(m K) of tunnelling, which was calculated again with the walls' scattering added to the modes' widths.", "By the fitted force constants, the lowest optical mode at Γ is 58 cm⁻¹, moving the atoms mostly perpendicular to c, with 80% of its kinetic energy on Se (47% on Se4 and 23% on Se3) and 13% on Mg; and the lowest mode of the waves that double the cell, at q = (0, 0, 3/2), is 40 cm⁻¹, moving the atoms mostly perpendicular to c, with 80% of its kinetic energy on Se (43% on Se4 and 13% on Se1) and 11% on Mg. Under 40 cm⁻¹ the fit can be off by tens of cm⁻¹, and can hide a weak instability. A mode can be low because its atoms are heavy, so these shares needn't show which atom is held most loosely.", "A separate calculation of its harmonic spectrum, by frozen waves, found no imaginary mode at its own wavevectors."]}, "run_times": {"this_property": ["Drawing of randomly displaced supercells: 2 s on 4 vCPUs (AMD EPYC).", "r²SCAN+rVV10 single point, 102 runs: from 22 s (33 atoms, 9 k-points) to 4.0 min (44 atoms, 12 k-points) on 4 vCPUs, summing to 1.7 h.", "r²SCAN+rVV10 single point, 16 runs (55 atoms): from 3 s (2×2×2 k-mesh) to 4 s (9 k-points) on one H100 GPU, summing to 54 s.", "r²SCAN+rVV10 single point, 14 runs: from 7 s (55 atoms, 6 k-points) to 24 s (55 atoms, 9 k-points) on 16 vCPUs, summing to 3.4 min.", "r²SCAN DFPT permittivity and Born charges with their ground state (11 atoms, 4×4×4 k-mesh, further k-points of its own for the field's response): 78 s on 4 vCPUs (Intel Xeon 6975P-C).", "phono3py and FourPhonon, phonon Boltzmann transport with three-phonon scattering and randomly sampled four-phonon processes, after a fit of force constants to given forces (11 atoms, 729 three-phonon q-points): 4.2 min on 16 vCPUs (AMD EPYC).", "Together these used 9.0 vCPU-hours and 54 s of an H100."]}}